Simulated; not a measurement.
{"formula": "Ba5Si2N6", "space_group": "C2/c", "property": "spin–orbit splittings at the band edges", "method": {"name": "r²SCAN with spin–orbit coupling", "program": "dft", "known_error": "In our tests on 11 semiconductors with no atom heavier than tellurium, r²SCAN's split-off energies were typically 5% under the measured ones (in Carrier and Wei, arXiv:cond-mat/0403409), while its gaps are usually too narrow, and its spin splittings have had only one test against measurement (Sakano et al., arXiv:1205.3005)."}, "notes": ["The bands, and so the gap, were made self-consistent with spin–orbit coupling, with no atom moved.", "The crystal has an inversion, which with time reversal keeps every level twofold, so no band's spins are split.", "Coordinates of k are in the reciprocal axes of the conventional cell.", "The remaining notes are on the crystal's structure and ground state.", "The gap in r²SCAN is typically 20 to 30% too narrow, by our tests."], "caution": "The crystal's structure or ground state is in some doubt; see the notes after the results.", "values": {"r²SCAN_gap_without_the_coupling_eV": 1.34, "r²SCAN_gap_with_the_coupling_eV": 1.34, "valence_top_at": "zone-boundary point k = (1, 0, 0)", "conduction_bottom_at": "Γ", "valence_spin_splitting_meV": 0, "valence_spin_splitting_coefficient_α_eV_Å": 0, "conduction_spin_splitting_meV": 0, "conduction_spin_splitting_coefficient_α_eV_Å": 0}, "structure": {"cell": {"a": 10.442, "b": 6.894, "c": 14.127, "beta": 100.12}, "sites": [["Ba", "4e", 0, 0.1039, 0.25], ["Ba", "8f", 0.057, 0.2348, 0.9929], ["Ba", "8f", 0.1556, 0.4372, 0.7114], ["Si", "8f", 0.226, 0.3561, 0.4268], ["N", "8f", 0.0711, 0.4342, 0.3755], ["N", "8f", 0.1549, 0.0708, 0.6408], ["N", "8f", 0.2244, 0.0926, 0.4475]], "relaxed_in": "r²SCAN", "starting_structure": "a calculated one from the Alexandria database"}, "ground_state": {"method": "r²SCAN", "program": "dft", "energy_above_hull_meV_per_atom": 7, "magnetic_order": "none"}, "notes_on_the_results": {"notes": ["Without the coupling, neither edge is a threefold level that lies clear of the other bands, so no split-off energy is given.", "The remaining notes are on the crystal's structure and ground state.", "Another structure of this formula, a measured one (COD 1005021) in space group P2_12_12_1, lies 6 meV per atom below the crystal."]}, "run_times": {"this_property": ["r²SCAN+SOC single point with band energies (26 atoms, 24 k-points, with a search for the band edges over many further k-points): 37 s on 16 vCPUs (Intel Xeon)."]}}